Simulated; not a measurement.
{"formula": "Nb3Co5", "space_group": "Cmmm", "property": "relaxed structure and formation energy", "method": {"name": "r²SCAN", "program": "dft", "known_error": "On magnetic metals in our tests, it missed measured formation enthalpies by 0.08 eV per atom and volumes by 2% on average. Its competing phases and elements may have used any of our builds. Put on one zero, their energies agreed within 0.13 meV per atom in nine of ten, but about one magnetic run in fifty ended in another state."}, "notes": ["The hull is built from a list of measured and predicted phases of these elements, in the same method. Most of those were relaxed by a learned potential and then loosely by DFT, which in a few left the potential's cell as it was.", "In our tests the cohesive energies of 22 transition metals missed by 0.4 eV per atom on average, and a compound carries its elements' errors in proportion.", "The states at the Fermi level are averaged over about 0.1 eV.", "A label such as Nb1 counts that element's sites, in the structure's order.", "The formation energy is relative to bcc Nb and ferromagnetic fcc Co (lower in r²SCAN than its usual form).", "Our list of phases has no other structure of this formula, so none was compared.", "r²SCAN puts the magnetic metals Cr, Fe and Co too low in energy beside many of their compounds, so one that has been made can seem unstable, most of all where that element is among its competing phases. In our tests, the formation energies of CoSb, Co₂P, Zr₂Co, HfCo₂, FeGe, FeSi and Cr₃Si lay about 0.1 to 0.2 eV per atom above measured ones, but those of Pt's alloys with Cr or Fe (CrPt₃, FePt, FePt₃ and Fe₃Pt) lay about as far below.", "r²SCAN can give a metal moments that are too large, or that the real one lacks, and can choose the wrong order."], "caution": "Some of these results are doubtful; see the notes after them.", "values": {"formation_energy_eV_per_atom": -0.031, "energy_above_hull_meV_per_atom": 65, "cohesive_energy_eV_per_atom": 5.4, "band_gap_eV": 0.0, "states_at_fermi_level_per_eV_per_atom": 0.52, "unenhanced_sommerfeld_coefficient_mJ_per_K2_per_mol_of_atoms": 1.21, "density_g_per_cm3": 8.79, "volume_Å3_per_atom": 13.54, "magnetic_order": "ferrimagnetic", "kind_of_order_is_decided_in_this_method": false, "net_moment_μB_per_formula_unit": 4.86, "dimensions_of_bonding": 3, "is_polar": false, "nearest_neighbours_Å": {"Nb–Co": 2.5, "Co–Co": 2.55}, "neighbours": {"Nb1": "10 Co (4 at 2.51, 4 at 2.55 and 2 at 3.20 Å) and 4 Nb at 3.14 Å", "Nb2": "10 Co at 2.50 to 2.70 Å and 5 Nb (2 at 3.14, 2 at 3.26 and 1 at 3.34 Å)", "Co1": "8 Co (4 at 2.55 and 4 at 2.83 Å) and 6 Nb (4 at 2.70 and 2 at 3.20 Å)", "Co2": "6 Nb (2 at 2.55 and 4 at 2.68 Å) and 6 Co (2 at 2.55 and 4 at 2.93 Å)", "Co3": "6 Nb (2 at 2.50, 2 at 2.51 and 2 at 2.67 Å) and 7 Co (1 at 2.66, 2 at 2.83 and 4 at 2.93 Å)"}, "lowest_mixture_of_other_formulas": [{"formula": "NbCo", "space_group": "Pm-3m", "share_of_atoms": 0.75, "formation_energy_eV_per_atom": -0.127, "structure_is_from": "the Materials Project"}, {"formula": "Co", "share_of_atoms": 0.25}], "energy_above_that_mixture_meV_per_atom": 65}, "structure": {"cell": {"a": 6.392, "b": 7.974, "c": 4.251}, "sites": [["Nb", "2a", 0, 0, 0], ["Nb", "4j", 0, 0.2905, 0.5], ["Co", "2b", 0.5, 0, 0], ["Co", "4e", 0.25, 0.25, 0], ["Co", "4h", 0.2084, 0, 0.5]], "relaxed_in": "r²SCAN", "before_relaxation": {"source": "a guess, made by putting other elements into a known structure and scaling its cell", "space_group": "Cmmm", "cell": {"a": 7.212, "b": 7.678, "c": 3.751}, "sites": [["Nb", "2a", 0, 0, 0], ["Nb", "4j", 0, 0.2799, 0.5], ["Co", "2b", 0.5, 0, 0], ["Co", "4e", 0.25, 0.25, 0], ["Co", "4h", 0.2328, 0, 0.5]]}}, "notes_on_the_results": {"notes": ["DFT reaches this structure both by itself and after a learned potential has taken the relaxation's first steps. No distortion of lower symmetry was looked for, except any that an order of spins or orbitals brings, so the crystal may be unstable against one.", "The crystal's relaxation moved far from the starting structure.", "The magnetic order is undecided, since the lowest states are too close to rank with confidence.", "In its magnetic order, a distortion shifts atoms by up to 0.04 Å, which is averaged out in the structure that is given."]}, "run_times": {"relaxation_and_ground_state": ["The learned potential PET-OMat, first guess at the structure, which DFT may not use (8 atoms): 8 s on 4 vCPUs (AMD EPYC).", "r²SCAN single point, 19 runs (8 atoms): from 8 s (288 k-points, light settings) to 44 s (288 k-points, spin-polarised, light settings) on 4 vCPUs (AMD EPYC), summing to 7.0 min.", "r²SCAN single point, 17 runs (spin-polarised): from 10 s (16 atoms, 144 k-points, light settings) to 30 s (16 atoms, 384 k-points) on 16 vCPUs (AMD EPYC), summing to 5.7 min.", "r²SCAN relaxation, 7 runs (spin-polarised): from 8 s (8 atoms, 160 k-points, 2 steps) to 56 s (16 atoms, 192 k-points, 8 steps) on 16 vCPUs (AMD EPYC), summing to 2.8 min.", "r²SCAN relaxation (8 atoms, 144 k-points, spin-polarised, 8 steps): 28 s on 4 vCPUs (AMD EPYC).", "r²SCAN single point with band energies (8 atoms, 768 k-points, bands at 346 k-points, spin-polarised): 24 s on 16 vCPUs (AMD EPYC).", "Together these used 2.9 vCPU-hours."]}}